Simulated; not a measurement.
{"formula": "Ta2Mo2O11", "space_group": "R-3m", "property": "band gap", "method": {"name": "HSE06, without phonons or spin–orbit coupling, but for the values that name the coupling", "program": "dft", "known_error": "In our tests on 35 oxides of early transition metals to which it gave over 4 eV, HSE06's gap was always wider than the measured one, mostly an edge of absorption, by 1.0 eV on average."}, "notes": ["The change that spin–orbit coupling makes to the gap is from HSE06 made self-consistent with it.", "Coordinates of k are in the reciprocal axes of the conventional cell."], "values": {"band_gap_eV": 4.06, "gap_type": "direct", "valence_top_at": "Γ", "conduction_bottom_at": "Γ", "least_direct_gap_eV": 4.06, "band_gap_with_spin_orbit_eV": 3.94, "least_direct_gap_with_spin_orbit_eV": 3.94}, "structure": {"cell": {"a": 5.639, "c": 24.923}, "sites": [["Ta", "6c", 0, 0, 0.127], ["Mo", "6c", 0, 0, 0.3842], ["O", "6c", 0, 0, 0.3159], ["O", "9d", 0.5, 0, 0.5], ["O", "18h", 0.1615, 0.8385, 0.0751]], "relaxed_in": "r²SCAN+rVV10", "starting_structure": "a calculated one from the Materials Project"}, "ground_state": {"method": "r²SCAN+rVV10", "program": "dft", "energy_above_hull_meV_per_atom": 16, "band_gap_eV": 3.1, "band_gap_with_spin_orbit_eV": 2.98, "magnetic_order": "none"}, "notes_on_the_results": {"notes": ["The valence bands are as high at the zone-boundary point k = (0, 0, 1.5), to within 0.01 eV."]}, "run_times": {"this_property": ["HSE06 single point with band energies (15 atoms, 25 k-points, bands at 1 k-point): 22 s on 16 vCPUs (AMD EPYC).", "HSE06+SOC single point with band energies (15 atoms, 25 k-points, bands at 1 k-point): 65 s on 16 vCPUs (AMD EPYC).", "Together these used 23 vCPU-minutes."]}}